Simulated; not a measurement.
{"formula": "SbO(AsO4)", "space_group": "C2/c", "property": "lattice thermal conductivity", "of": {"temperature_K": 300}, "method": {"name": "the phonons' Boltzmann equation with three-phonon, four-phonon and isotope scattering, and wave-like tunnelling between branches, on forces from r²SCAN", "program": "The DFT code, phono3py 4.13 and FourPhonon 1.3, with our own scripts for the force constants", "known_error": "In our test of r²SCAN near 300 K on 44 crystals that are bonded in three dimensions, it lay typically 13% above single crystals' measured values and 50% above polycrystals', and one in ten was off by a factor of 2."}, "notes": ["The crystal is taken as perfectly ordered, and any mixing of its elements on one kind of site, as in a solid solution, would usually lower the conductivity, and greatly if their masses differ widely.", "The conductivity is a mean over directions, for the perfect lattice as it is at 0 K, whether or not that survives to this temperature.", "The force constants were fitted to the forces in 100 randomly displaced supercells, with Born charges found by perturbation theory with r²SCAN.", "The strongest bonds set the cubic forces' share, which says little of a loosely held atom.", "The carriers' medians are weighted by the heat that each mode carries, and that of the free path needn't be the product of the other two. These medians follow whichever modes still carry the heat, so more scattering can raise them.", "Branches are counted from the lowest at each wavevector.", "The phonons' mesh has 490 wavevectors, and a listed mode's share of the heat is that of all its equivalent wavevectors together. The modes nearest Γ also stand for the longer waves that the mesh misses, so their shares, and those of the lowest frequencies, depend on the mesh.", "Tunnelling between branches is in the conductivity, and is left out of the shares of the heat and of the medians.", "An element's sites are numbered in the order in which the structure lists them.", "Wavevectors q are in the reciprocal axes of the conventional cell.", "The values leave out spin–orbit coupling.", "The remaining notes are on the crystal's structure and ground state.", "The gap in r²SCAN is typically 20 to 30% too narrow, by our tests."], "values": {"conductivity_W_per_m_K": 9.5, "conductivity_by_axis_W_per_m_K": {"a": 7.8, "b": 7.6, "c": 12}, "principal_conductivities_W_per_m_K": [7.6, 7.8, 13], "isotopically_pure_conductivity_W_per_m_K": 9.5, "conductivity_in_100_nm_grains_W_per_m_K": 5.8, "conductivity_by_axis_within_one_100_nm_grain_W_per_m_K": {"a": 5.2, "b": 4.6, "c": 7.3}, "frequency_below_which_heat_is_carried_in_100_nm_grains_cm-1": {"50%": 80, "90%": 224}, "percent_of_heat_by_the_lowest_three_branches_in_100_nm_grains": 67, "lattice_thermal_diffusivity_mm2_per_s": 4.4, "isochoric_heat_capacity_MJ_per_m3_K": 2.18, "heat_carriers": {"median_free_path_nm": 53, "median_speed_km_per_s": 3.2, "median_lifetime_ps": 14, "percent_of_heat_capacity_that_carries_half_the_heat": 1.2}, "frequency_below_which_heat_is_carried_cm-1": {"50%": 62, "90%": 156}, "percent_of_heat_by_frequency_cm-1": {"0 to 50": 35, "50 to 75": 26, "75 to 100": 16, "100 to 125": 8, "125 to 150": 4, "150 to 175": 3, "175 to 200": 1, "200 to 225": 1, "225 to 250": 1, "over 250": 5}, "percent_of_heat_by_branch": {"1": 22, "2": 32, "3": 23, "4": 7, "5": 1, "6": 3, "7 to 42": 11}, "modes_that_carry_the_most_heat": [{"branch": 3, "at": "q = (0, 0, 1/7)", "equivalent_wavevectors": 2, "frequency_cm-1": 48, "speed_km_per_s": 6.3, "lifetime_ps": 47, "percent_of_heat": 3.1}, {"branch": 2, "at": "q = (0, 0, 1/7)", "equivalent_wavevectors": 2, "frequency_cm-1": 30, "speed_km_per_s": 4.3, "lifetime_ps": 100, "percent_of_heat": 3.0}, {"branch": 3, "at": "q = (0, 1/5, 0)", "equivalent_wavevectors": 2, "frequency_cm-1": 42, "speed_km_per_s": 5.2, "lifetime_ps": 57, "percent_of_heat": 3.0}, {"branch": 3, "at": "q = (0, 1/5, 1/7)", "equivalent_wavevectors": 4, "frequency_cm-1": 57, "speed_km_per_s": 5.2, "lifetime_ps": 33, "percent_of_heat": 2.7}, {"branch": 3, "at": "q = (1/7, 0, 0)", "equivalent_wavevectors": 2, "frequency_cm-1": 44, "speed_km_per_s": 5.7, "lifetime_ps": 47, "percent_of_heat": 2.7}, {"branch": 3, "at": "q = (1/7, 0, −1/7)", "equivalent_wavevectors": 2, "frequency_cm-1": 48, "speed_km_per_s": 6.3, "lifetime_ps": 34, "percent_of_heat": 2.4}, {"branch": 2, "at": "q = (0, 1/5, 1/7)", "equivalent_wavevectors": 4, "frequency_cm-1": 44, "speed_km_per_s": 4.2, "lifetime_ps": 29, "percent_of_heat": 1.5}, {"branch": 1, "at": "q = (1/7, 1/5, −1/7)", "equivalent_wavevectors": 4, "frequency_cm-1": 28, "speed_km_per_s": 3.3, "lifetime_ps": 44, "percent_of_heat": 1.4}], "heat_capacity_weighted_anharmonic_linewidth_percent_of_frequency": 1.6, "cubic_forces_at_classical_thermal_displacements_percent_of_harmonic": 15, "four_phonon_percent_of_heat_carrying_phonons_scattering": 14, "tunnelling_percent_of_conductivity": 3}, "structure": {"cell": {"a": 6.75, "b": 8.569, "c": 7.14, "beta": 114.5}, "sites": [["Sb", "4a", 0, 0, 0], ["As", "4e", 0, 0.3209, 0.25], ["O", "4e", 0, 0.9178, 0.25], ["O", "8f", 0.1112, 0.2089, 0.1239], ["O", "8f", 0.1908, 0.4342, 0.4252]], "relaxed_in": "r²SCAN", "starting_structure": "a calculated one from the Open Quantum Materials Database"}, "ground_state": {"method": "r²SCAN", "program": "dft", "energy_above_hull_meV_per_atom": 9, "magnetic_order": "none"}, "notes_on_the_results": {"notes": ["The direction of the lowest principal value lies along b.", "The conductivity would be 18% higher without four-phonon scattering, and 1% lower in the relaxation-time approximation.", "Our own correction for the longest sound waves, which phono3py's mesh samples poorly, gives 13% of the conductivity.", "The grains' walls are taken to scatter every phonon. The conductivity in grains includes 0.28 W/(m K) of tunnelling, which was calculated again with the walls' scattering added to the modes' widths. The values by axis within one grain include tunnelling.", "By the fitted force constants, the lowest optical mode at Γ is 71 cm⁻¹, with 79% of its kinetic energy on O (55% on O3 and 19% on O2) and 21% on As; and the lowest mode of the waves that double the cell, at q = (1/2, 1/2, 0), is 57 cm⁻¹, with 52% of its kinetic energy on Sb, 29% on O (13% on O2) and 20% on As. A mode can be low because its atoms are heavy, so these shares needn't show which atom is held most loosely.", "A separate calculation of its harmonic spectrum, by frozen waves, found no imaginary mode at its own wavevectors.", "The remaining notes are on the crystal's structure and ground state.", "The crystal lies 9 meV per atom above another structure of this formula, one from the Materials Project in space group P2_12_12_1."]}, "run_times": {"this_property": ["Drawing of randomly displaced supercells: 2 s on 4 vCPUs (AMD EPYC).", "r²SCAN single point, 76 runs: from 6 s (70 atoms, 4 k-points) to 15 s (70 atoms, 12 k-points) on 16 vCPUs (AMD EPYC), summing to 12 min.", "r²SCAN single point, 28 runs: from 13 s (56 atoms, 4 k-points) to 26 s (42 atoms, 9 k-points) on 4 vCPUs (AMD EPYC), summing to 9.3 min.", "r²SCAN DFPT permittivity and Born charges with their ground state (14 atoms, 100 k-points, further k-points of its own for the field's response): 14 s on 16 vCPUs (AMD EPYC).", "phono3py and FourPhonon, phonon Boltzmann transport with three-phonon scattering and randomly sampled four-phonon processes, after a fit of force constants to given forces (14 atoms, 490 three-phonon q-points): 5.7 min on 16 vCPUs (AMD EPYC).", "Together these used 5.5 vCPU-hours."]}}